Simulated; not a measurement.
{"property": "adsorption energy", "adsorbate": "MoOCl4", "adsorbate_name": "tetrachlorooxomolybdenum", "adsorbate_formula": "Cl4MoO", "surface": "bare C54-TiSi₂(001)", "series": ["Adsorption of compounds of Mo on bare C54-TiSi₂(001), changing the ligands", "Adsorption of MoOCl4 on bare silicides and aluminides, changing the compound"], "definition": "The energy of the slab with one adsorbate, less those of the relaxed clean slab and the free adsorbate, so that a negative one means binding. It has no zero-point, thermal or spin–orbit term.", "method": "Plane-wave PAW DFT, with a dipole correction and Gaussian smearing of 0.2 eV, extrapolated to none. r²SCAN+rVV10 relaxed the slabs at a cutoff of 570 eV with a shifted 2×2 mesh, and their energies are single points with a Γ-centred 3×3 mesh. rev-vdW-DF2, vdW-DF2 and optB88-vdW each relaxed the lowest structure and its references again, with no search of its own (so a looser form may be lower in it) and with the slab scaled to its own lattice, at 510 eV (570 for vdW-DF2 and optB88-vdW). The free adsorbate is in a box, at Γ with 0.01 eV of smearing. The DFT code's cutoffs are the middle of a smooth edge, and its single points have its search for lower electronic states. Its runs with the adsorbate are spin-polarised, with a free moment.", "slab": "The slab was cut from the bulk crystal, with 4 atomic layers. The lowest 2 are held at the bulk's places. Its cell has 32 Ti and 64 Si, and one adsorbate on one side, which is 0.64 per nm².", "search": "The learned potential PET-MAD with D3 and another learned potential proposed poses from 208 starts and 48 further moves. DFT took a few steps in 9 trials, and went on to relax 2. The search was for the whole molecule, and didn't look for its reactions, whose products may lie much lower. Starts were put in contact, so a barrier may lie between the gas and a structure here.", "known_errors": "This sort of face wasn't checked against measurements. On others r²SCAN+rVV10 mostly bound small adsorbates too strongly, with mean errors of 23% for atoms, radicals and CO on bare metals, 31% for other molecules there and 41% on bare conducting compounds. Against the RPA on its own structures, on Cu, Ru, Mo and TiN, r²SCAN+rVV10 bound molecules more strongly by 0.42 eV on average (44%, in 38 cases), and atoms and radicals by 0.45 eV (12%, in 17). rev-vdW-DF2 did so by 21% and 13%. In 70 random cases, two searches that were at least as thorough as this one differed by over 0.05 eV in five (by up to 1.2 eV, or about 50%), and in a sixth only one of them found a minimum with the molecule whole. So a lower structure is missed in a few per cent or more. In 25 cases, 1.3 to 2 times the area moved the energy by 0.02 eV on average (1%), and 0.19 at most. On ten metallic faces two more held layers moved CO's and O's energies by 0.06 eV on average (2%), and by 0.13 at most.", "notes": ["This four-layer slab takes a slight (2×1) distortion, which is calculated and not a measured one.", "The energies here count from a higher, metastable form."], "doubts": ["Some of these results are doubtful; see the notes after them."], "adsorption_energy_eV": {"r²SCAN+rVV10": -6.88, "rev-vdW-DF2": -6.4, "vdW-DF2": null, "optB88-vdW": -6.43}, "why_null": {"vdW-DF2": "The slab doesn't keep its form in that functional, where atoms of the clean one moved by up to 1.0 Å."}, "agreement": "The 3 functionals agree on the sign. They span 0.48 eV, or 7% of r²SCAN+rVV10's value.", "lower_product_from_another_start": {"about": "So in r²SCAN+rVV10 the whole adsorbate is at best metastable. The barrier to this wasn't calculated and may be high, and other products may lie lower.", "spin": "Unlike the main structure, this one was calculated without spin, and wasn't tested for a magnetic state.", "binding": "It is split into Cl2Mo (bonded to the surface's Si and Ti), O (bonded to the surface's Si and Ti) and 2 × Cl (bonded to the surface's Ti). Within the adsorbate 1 Mo–O and 2 Mo–Cl bonds opened.", "energy_from_the_same_zero_eV": {"r²SCAN+rVV10": -7.63, "rev-vdW-DF2": -7.2, "vdW-DF2": null, "optB88-vdW": -7.33}, "why_null": {"vdW-DF2": "The slab doesn't keep its form in that functional, where atoms of the clean one moved by up to 1.0 Å."}}, "in_r²SCAN+rVV10": {"geometry": {"about": "A bond here is a distance within 0.4 Å of the sum of two covalent radii, or 0.3 Å with H.", "binding": "Its O is bonded to 1 Ti of the surface; 3 of its Cl are each bonded to 1 Ti of the surface; its Mo is bonded to 2 Si and 1 Ti of the surface.", "bonds_to_the_surface": {"adsorbate O (which had bonds to 1 Mo) to surface Ti": {"ang": [1.77], "bond_index_ICOBI": [1.18]}, "adsorbate Cl (which had bonds to 1 Mo) to surface Ti": {"ang": [2.35, 2.56, 2.57], "bond_index_ICOBI": [0.58, 0.39, 0.39]}, "adsorbate Mo (which had bonds to 4 Cl and 1 O) to surface Si": {"ang": [2.5, 2.51], "bond_index_ICOBI": [0.56, 0.56]}, "adsorbate Mo (which had bonds to 4 Cl and 1 O) to surface Ti": {"ang": [3.15], "bond_index_ICOBI": [0.26]}}, "height_of_its_lowest_O_over_the_outermost_Si_and_Ti_ang": 1.98, "its_most_changed_bonds_free_and_adsorbed_ang": {"Mo–Cl": [[2.289, 2.671], [2.289, 2.667], [2.289, 2.538], [2.289, 2.358]], "Mo–O": [[1.651, 1.969]]}, "largest_move_in_the_slab_but_for_H_ang": {"Si": 0.31}, "shortest_distance_to_its_periodic_images_ang": 7.56}, "parts_of_the_energy_eV": {"straining_the_slab": 0.76, "straining_the_adsorbate": 5.35, "joining_the_two_in_those_shapes": -12.99}, "rVV10's_term_within_the_whole_eV": -0.63, "bader_charges_e": {"net_on_the_adsorbate's_atoms": -2.09, "at_its_closest_bonds_before_and_after": {"adsorbate O (which had bonds to 1 Mo)": [-0.65, -1.02], "surface Si": [-0.66, -0.41], "adsorbate Cl (which had bonds to 1 Mo)": [-0.44, -0.63], "adsorbate Mo (which had bonds to 4 Cl and 1 O)": [2.39, 1.37]}}, "dipole_of_the_free_adsorbate_debye": 0.21, "work_function_clean_and_covered_eV": [3.84, 5.25], "d_band_centre_of_the_clean_site_from_the_fermi_level_eV": {"Ti": 0.96}, "moments_muB": {"free_adsorbate": 0.0, "clean_slab": 0.0, "slab_with_the_adsorbate": 1.35, "of_which_on_the_adsorbate_by_hirshfeld": 1.02, "largest_on_an_atom_of_the_slab": {"Ti": 0.11}}, "vibrations": {"about": "Harmonic and unscaled. The slab is fixed but for atoms bonded to the adsorbate (unless 6.5 or more times as heavy as their partner), so some modes are partly the slab's. The zero-point change is with all of it fixed. The adsorbed list has only modes with over 12% of their kinetic energy on the adsorbate, so it may lack the Mo–Si and Mo–Ti stretching against the surface, in which mostly the slab's lighter atom moves. Modes against the surface are rough, and those under 100 cm⁻¹ aren't listed.", "free_per_cm": [1054, 408, 406, 394, 307, 260, 259, 224, 175, 158, 157], "adsorbed_per_cm": [707, 470, 405, 357, 341, 250, 245, 244, 234, 227, 216, 214, 199, 194, 191, 183, 172, 172, 167, 164, 147, 138, 129, 128, 114, 109, 101], "change_of_zero_point_energy_on_adsorption_eV": 0.0}, "structure": {"about": "In Å, from the slab's nearest atom, with z along the outward normal.", "cell_ang": [[12.547, 0.0, 0.0], [-1.763, 12.492, 0.0], [0.0, 0.0, 27.0]], "adsorbate": ["Mo 0.44 2.20 1.83", "O 0.06 0.27 1.75", "Cl 0.98 4.65 2.21", "Cl 3.01 1.52 2.05", "Cl -2.11 2.96 2.07", "Cl 0.41 2.07 4.18"], "nearest_atoms_of_the_slab": ["Ti 0.00 0.00 0.00", "Ti 0.90 4.62 -0.14", "Si -0.87 2.45 -0.29", "Si 1.80 2.20 -0.28", "Ti 4.41 1.53 -0.09", "Ti -3.50 3.06 -0.08", "Si 2.73 -0.76 -0.32", "Si -1.82 5.36 -0.32", "Si -2.76 0.58 -0.31", "Si 3.67 4.02 -0.32", "Si 0.90 -2.72 -0.20", "Si -1.74 -2.24 -0.29", "Si 2.60 6.85 -0.29", "Si 0.02 7.31 -0.21"]}}, "as_the_other_functionals_relaxed_it": {"rev-vdW-DF2": {"lattice_longer_by_percent": 0.6, "bond_from_its_O_to_Ti_ang": 1.82}, "optB88-vdW": {"lattice_longer_by_percent": 1.0, "bond_from_its_O_to_Ti_ang": 1.81}}, "orbital_levels_from_the_vacuum_eV": {"about": "An empty level within 1.2 eV of the vacuum is left out.", "r²SCAN+rVV10": {"free_adsorbate": {"highest_filled": -7.88, "lowest_empty": -6.22}}}, "notes_on_the_results": {"doubts": ["It counts as whole, but has 1 Mo–O bond stretched by over 18%, and so has gone part of the way to a reaction."]}, "runs_below": "They are those on the slab with its adsorbate, and any that ran out of memory. The references' had like inputs, and are left out with their warnings. The first steps were stopped after six on purpose, which the DFT code can call a failure.", "run_times": ["relaxations with a learned potential, and not DFT (102 atoms): 31 s on one shared H100.", "search for poses with the learned potential PET-MAD-S 1.6.0 and D3 (102 atoms): 1,948 s on 16 vCPUs (AMD EPYC).", "r²SCAN+rVV10 first steps from several poses in the DFT code, 3 runs (102 atoms): 162 to 2,711 s each on 8 vCPUs (AMD EPYC, Intel Xeon).", "r²SCAN+rVV10 relaxation, 2 runs (102 atoms): 194 to 267 s each on 8 vCPUs (AMD EPYC, Intel Xeon).", "r²SCAN+rVV10 forces at displaced structures, for vibrations, in the DFT code (102 atoms): 4,496 s on 8 vCPUs (AMD EPYC).", "r²SCAN+rVV10 single point, 2 runs (102 atoms): 627 to 1,837 s each on 32 vCPUs (AMD EPYC).", "r²SCAN+rVV10 relaxation (102 atoms): 383 s on 16 vCPUs (AMD EPYC).", "r²SCAN+rVV10 single point (102 atoms): 682 s on 16 vCPUs (Intel Xeon).", "rev-vdW-DF2 relaxation (102 atoms): 346 s on 16 vCPUs (AMD EPYC).", "rev-vdW-DF2 single point, 2 runs (102 atoms): 53 to 120 s each on 16 vCPUs (AMD EPYC, Intel Xeon).", "vdW-DF2 relaxation (102 atoms): 2,494 s on 16 vCPUs (Intel Xeon).", "vdW-DF2 single point, 2 runs (102 atoms): 99 to 182 s each on 16 vCPUs (AMD EPYC, Intel Xeon).", "optB88-vdW relaxation (102 atoms): 288 s on 16 vCPUs (AMD EPYC).", "optB88-vdW single point (102 atoms): 201 s on 32 vCPUs (AMD EPYC).", "rev-vdW-DF2 relaxation (102 atoms): 389 s on 8 vCPUs (Intel Xeon).", "vdW-DF2 relaxation (102 atoms): 255 s on 8 vCPUs (AMD EPYC).", "optB88-vdW relaxation (102 atoms): 347 s on 8 vCPUs (Intel Xeon).", "optB88-vdW single point (102 atoms): 68 s on 16 vCPUs (AMD EPYC).", "r²SCAN+rVV10 forces at displaced structures, for vibrations, in the DFT code (102 atoms): 15,121 s on 16 vCPUs (AMD EPYC)."]}